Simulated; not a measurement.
{"formula": "Zr4TiBi", "space_group": "C2/c", "property": "plasma frequency and Fermi velocity", "method": {"name": "r²SCAN", "program": "The DFT code and BoltzTraP2 26.3.1", "known_error": "In our tests on 28 metals, its plasma frequencies missed the measured ones by 13% in the median and were mostly too high, most of all in the magnets Fe and FeSn, at 1.7 and 2.6 times the measured."}, "notes": ["BoltzTraP2 interpolated the bands from 4627 irreducible k-points. The sums over the Fermi surface are at 300 K, without spin–orbit coupling. The plasma frequency is Drude's, unscreened. All electrons are taken to have one mean free path λ, which isn't calculated. Correlations that make electrons heavier are left out."], "structure": {"cell": {"a": 8.13, "b": 12.748, "c": 5.744, "beta": 111.47}, "sites": [["Zr", "8f", 0.0986, 0.1869, 0.0635], ["Zr", "8f", 0.2109, 0.4111, 0.3579], ["Ti", "4e", 0, 0.9987, 0.25], ["Bi", "4e", 0, 0.6148, 0.25]], "relaxed_in": "r²SCAN", "starting_structure": "a calculated one from the Alexandria database"}, "values": {"plasma_frequency_eV": 1.9, "rms_fermi_velocity_1e5_m_per_s": 1.79, "resistivity_times_mean_free_path_1e-16_ohm_m2": 26.3, "lowest_plasma_frequency_eV": 1.43, "highest_plasma_frequency_eV": 2.21, "resistivity_times_mean_free_path_along_best_axis_1e-16_ohm_m2": 19.9, "resistivity_times_mean_free_path_along_worst_axis_1e-16_ohm_m2": 44.3}, "ground_state": {"method": "r²SCAN", "program": "dft", "energy_above_hull_meV_per_atom": 113, "magnetic_order": "none"}, "notes_on_the_results": {"notes": ["The plasma frequency is 2.21 eV at 12° from the normal to the ab plane, 1.98 at 12° from a and 1.43 along b, with a root mean square of 1.90. On their own k-mesh, these sums have 0.99 states per eV and atom at the Fermi level.", "The resistivity times λ is 19.9 × 10⁻¹⁶ Ω m² at 14° from the normal to the ab plane, 24.2 at 14° from a and 44.3 along b, with a harmonic mean of 26.3."]}, "run_times": {"this_property": ["r²SCAN single point with band energies, 13 runs (12 atoms, 160 k-points): from 15 s (bands at 222 k-points) to 1.7 min (bands at 1,157 k-points) on 16 vCPUs, summing to 10 min.", "BoltzTraP2, band interpolation and Boltzmann transport, 4 runs (12 atoms, 9 bands): from 4 s (89 irreducible k-points) to 14 s (1,642 irreducible k-points) on 4 vCPUs (AMD EPYC), summing to 28 s.", "BoltzTraP2, band interpolation and Boltzmann transport (12 atoms, 9 bands, 4,627 irreducible k-points): 57 s on 32 vCPUs (AMD EPYC).", "Together these used 3.3 vCPU-hours."]}}